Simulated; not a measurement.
{"formula": "FeCoPd2P2", "space_group": "P-4m2", "property": "relaxed structure and formation energy", "method": {"name": "r²SCAN", "program": "dft", "known_error": "On compounds other than oxides and halides in our tests, it missed measured formation enthalpies by 0.06 eV per atom and volumes by 1.6% on average. Its competing phases and elements may have used any of our builds. Put on one zero, their energies agreed within 0.13 meV per atom in nine of ten, but about one magnetic run in fifty ended in another state."}, "notes": ["A learned potential took the relaxation's first steps, and DFT finished it. No distortion of lower symmetry was looked for, except any that an order of spins or orbitals brings, so the crystal may be unstable against one.", "The hull is built from a list of measured and predicted phases of these elements, in the same method. Most of those were relaxed by a learned potential and then loosely by DFT, which in a few left the potential's cell as it was.", "In our tests the cohesive energies of 22 transition metals missed by 0.4 eV per atom on average, and a compound carries its elements' errors in proportion.", "The states at the Fermi level are averaged over about 0.1 eV.", "Our list of phases has no other structure of this formula, so none was compared.", "r²SCAN puts the magnetic metals Cr, Fe and Co too low in energy beside many of their compounds, so one that has been made can seem unstable, most of all where that element is among its competing phases. In our tests, the formation energies of CoSb, Co₂P, Zr₂Co, HfCo₂, FeGe, FeSi and Cr₃Si lay about 0.1 to 0.2 eV per atom above measured ones, but those of Pt's alloys with Cr or Fe (CrPt₃, FePt, FePt₃ and Fe₃Pt) lay about as far below."], "values": {"formation_energy_eV_per_atom": -0.474, "energy_above_hull_meV_per_atom": 19, "cohesive_energy_eV_per_atom": 4.53, "band_gap_eV": 0.0, "states_at_fermi_level_per_eV_per_atom": 0.5, "unenhanced_sommerfeld_coefficient_mJ_per_K2_per_mol_of_atoms": 1.19, "density_g_per_cm3": 8.61, "volume_Å3_per_atom": 12.52, "magnetic_order": "none", "dimensions_of_bonding": 3, "is_polar": false, "nearest_neighbours_Å": {"Co–P": 2.18, "Fe–P": 2.18, "Pd–P": 2.3}, "neighbours": {"Fe": "4 P at 2.18 Å, 4 Co at 2.55 Å and 4 Pd at 2.87 Å [FeP₄ tetrahedron]", "Co": "4 P at 2.18 Å, 4 Fe at 2.55 Å and 4 Pd at 2.87 Å [CoP₄ tetrahedron]", "Pd": "5 P (1 at 2.30 and 4 at 2.74 Å), 4 Pd at 2.86 Å, 2 Fe at 2.87 Å and 2 Co at 2.87 Å", "P": "2 Fe at 2.18 Å, 2 Co at 2.18 Å and 5 Pd (1 at 2.30 and 4 at 2.74 Å)"}, "shortest_distances_of_other_pairs_Å": {"Fe–Fe": 3.61, "Co–Co": 3.61}, "lowest_mixture_of_other_formulas": [{"formula": "CoPdP", "space_group": "P4/nmm", "share_of_atoms": 0.5, "formation_energy_eV_per_atom": -0.55, "structure_is_from": "the Materials Project"}, {"formula": "Pd3P", "space_group": "Pnma", "share_of_atoms": 0.222, "formation_energy_eV_per_atom": -0.509, "structure_is_from": "the Materials Project"}, {"formula": "FeP", "space_group": "Pnma", "share_of_atoms": 0.167, "formation_energy_eV_per_atom": -0.45, "structure_is_from": "the Materials Project"}, {"formula": "Fe3P", "space_group": "I-4", "share_of_atoms": 0.111, "formation_energy_eV_per_atom": -0.264, "structure_is_from": "the Materials Project"}], "energy_above_that_mixture_meV_per_atom": 19}, "structure": {"cell": {"a": 3.61, "c": 5.763}, "sites": [["Fe", "1a", 0, 0, 0], ["Co", "1b", 0.5, 0.5, 0], ["Pd", "2g", 0, 0.5, 0.3872], ["P", "2g", 0, 0.5, 0.7867]], "relaxed_in": "r²SCAN", "before_relaxation": {"source": "a calculated one from the Open Quantum Materials Database", "space_group": "P-4m2", "cell": {"a": 3.629, "c": 5.805}, "sites": [["Fe", "1a", 0, 0, 0], ["Co", "1b", 0.5, 0.5, 0], ["Pd", "2g", 0, 0.5, 0.3835], ["P", "2g", 0, 0.5, 0.7846]]}}, "notes_on_the_results": {"notes": ["Through its 4 P, Fe shares edges with 4 Co and 4 Pd, and corners with 4 Fe (Fe–P–Fe 111°) and 12 Pd. Through its 4 P, Co shares edges with 4 Fe and 4 Pd, and corners with 4 Co (Co–P–Co 111°) and 12 Pd. Through its 5 P, Pd shares edges with 2 Fe, 2 Co and 8 Pd, and corners with 6 Fe, 6 Co and 4 Pd (Pd–P–Pd 137°).", "The formation energy is relative to ferromagnetic bcc Fe, ferromagnetic fcc Co (lower in r²SCAN than its usual form), fcc Pd (ferromagnetic in r²SCAN, unlike the real metal; the moments lower that metal by about 10 meV per Pd atom) and black P (measured enthalpies usually start from red P or else from white P, which lies higher).", "No lower state came from starting with parallel or opposed spins. The first, coarse run had moments, which died in the relaxation."]}, "run_times": {"relaxation_and_ground_state": ["The learned potential PET-OMat, first guess at the structure, which DFT may not use (6 atoms): 8 s on 4 vCPUs (Intel Xeon).", "r²SCAN single point, 27 runs: from 6 s (6 atoms, 392 k-points, light settings) to 99 s (12 atoms, 216 k-points, spin-polarised, light settings) on 4 vCPUs, summing to 11 min.", "r²SCAN single point, 2 runs (spin-polarised, light settings): 14 s (24 atoms, 128 k-points) and 23 s (12 atoms, 216 k-points) on 16 vCPUs (AMD EPYC).", "r²SCAN relaxation, 6 runs (spin-polarised): from 9 s (6 atoms, 500 k-points, 6 steps) to 50 s (12 atoms, 240 k-points, 8 steps) on 16 vCPUs (AMD EPYC), summing to 2.7 min.", "r²SCAN single point, 3 runs (6 atoms, spin-polarised, light settings): from 29 s (384 k-points) to 31 s (400 k-points) on 4 vCPUs (AMD EPYC), summing to 89 s.", "r²SCAN single point with band energies (6 atoms, 576 k-points, bands at 260 k-points): 35 s on 4 vCPUs (Intel Xeon).", "Together these used 1.8 vCPU-hours."]}}